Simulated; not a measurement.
{"series": "Guests making the same hops into vacancies of amorphous TiB₂, in which only the guest changes", "guest": "Mg", "host": "amorphous TiB₂", "what": "One Mg atom on a site of Ti, hopping into a vacancy of that site's element beside it. A real glass needn't diffuse by vacancies, which can close up, above all when it's warm.", "method": "Plane-wave PAW DFT in our DFT code, in neutral cells at the host's own lattice, with a Gaussian smearing of 0.1 eV and no vibrational terms. r²SCAN relaxed the atoms to about 0.025 eV/Å, and ran climbing-image elastic bands to 0.06, at the one k-point (¼, ¼, ¼) and without the program's default test that a top has only one unstable direction. Its energies are single points with a search for lower electronic states, on a shifted 2×2×2 mesh, with a smooth cutoff centred on 510 eV, and are extrapolated to no smearing. PBEsol and RPBE have the same structures, scaled to the host's volume in that functional, with no relaxation or search of their own, so a very low barrier can come out negative. They start from r²SCAN's state, or for a foreign guest from V to Ni afresh, with a moment on it.", "search": "The learned potential PET-MAD-S 1.6 tried 24 random vacancies, each with up to three of its nearest like atoms. 24 stayed open at both ends of a hop with a barrier, and each took its easiest such hop. r²SCAN ran 12 of them for the host's own atom, and these are among those that it confirmed. So they aren't a fair sample of all its sites, and probably favour that atom over a guest. A guest starts from that atom's band. The potential also relaxed three bowed paths for it, and r²SCAN ran the lowest that went another way, if that was about as low. Other neighbours' hops, and the vacancy's way back round the guest, weren't tried.", "definitions": "The substitution energy is that of exchanging a host atom for the guest, with both elements as reservoirs. It and the binding count from any lower state to which the host relaxed once its atom was put back (host_settled_by_eV). A vacancy's formation energy is against its own element too. The binding is positive where the guest makes the vacancy cheaper to form. The barrier is the path's top over its start. The activation over the host's own atom is the guest's barrier, less that atom's on the same hop and less the binding. An element's reference is its crystal, relaxed in each functional: hexagonal close-packed Mg; hexagonal close-packed Ti. A rate is (kT/h) exp(−barrier/kT), with that prefactor assumed, for a guest that is already at the start. It ignores the hop back, and so is no rate of diffusion. Neighbours lie within 0.45 Å of the sum of the two covalent radii. Charges and volumes are Bader's, and are null where the program warned of unstable basins at or beside the guest, and for Be, whose charges proved erratic. Moments are Hirshfeld's, and in a host that is otherwise no magnet a small one on the cell alone may be an artefact. atoms_near lists those within 3.6 Å of the guest, by their x, y and z from it in Å. band is at the one k-point, and gives each image's distance of the guest from its start in Å, and its energy in eV. Of the other bands, an unfinished one was usually stopped as too high, so its top is no saddle, and one to no well ends under 0.05 eV below its top. band's_warnings are the program's own codes. estimated_change_at_a_relaxed_volume_eV comes from the pressures and the bulk modulus, and isn't included in any value.", "lab_check": "This sort of host hasn't been checked. In metallic glasses, changes between guests in the main method's mean activation over the host's own atom missed those in measured activation energies of diffusion by 105% of their size.", "known_errors": "Sites differ, and one guest's barriers in one host scatter by a median 60% of their mean. A missed path leaves a barrier too high. Twice as many bowed paths from another seed moved 48 barriers by a mean of 0.000 eV (0.0% of their mean size). Going from the one k-point to the mesh moved 1309 barriers of voids and vacancies by a mean of 0.05 eV (5% of their mean size), and a 3×3×3 mesh then moved 16 voids' barriers by a mean of 0.02 eV (1% of their mean size). VASP's r²SCAN, on the same structures, differed from 23 barriers by a mean of 0.005 eV (0.5% of their mean size). The test of a top's order left 13 voids' barriers unchanged, 12 of them in metallic glasses. Three more, in trial cells of nitrides, gave no comparison, as the repeat found a lower start. No larger cell was tried.", "the_host": {"cells": "3 periodic cells with no surface, chosen from four or five for a low energy and no strong Bragg peak, though so small a cell can be partly ordered or demixed. Learned potentials quenched them from the melt (NEP89, under 1 GPa, at about 100 and 500 K/ps). The learned PET-MAD-S 1.6 annealed each briefly and kept whichever of 450 or more local disturbances, swaps of unlike atoms among them, lowered it, and r²SCAN relaxed it to about zero stress. Such a glass can still settle further, and a deposited film can be more porous, less pure or crystalline.", "atoms_in_a_cell": {"B": 80, "Ti": 40}, "in_r²SCAN_without_spin": {"density_g_cm3": 4.17, "one_cell's_rough_bulk_modulus_GPa": 210, "states_at_the_Fermi_level_per_eV_and_atom": 0.28, "mean_Bader_charges_e": {"B": -0.72, "Ti": 1.43}}}, "over_the_hops": {"on_Ti_sites": {"substitution_energy_eV": {"count": 4, "mean": {"r²SCAN": 2.12, "PBEsol": 2.22, "RPBE": 2.07}, "r²SCAN's_range": [1.76, 2.32], "r²SCAN's_standard_error": 0.13, "methods'_agreement_beyond_0.05_eV": {"on_each_member's_sign": {"agree": 4, "disagree": 0}, "on_each_pair's_order": {"agree": 5, "disagree": 0, "too_close_to_tell": 1}}}, "binding_to_the_vacancy_eV": {"count": 4, "mean": {"r²SCAN": 0.14, "PBEsol": 0.14, "RPBE": 0.14}, "r²SCAN's_range": [0.06, 0.31], "r²SCAN's_standard_error": 0.06, "methods'_agreement_beyond_0.05_eV": {"on_each_member's_sign": {"agree": 3, "disagree": 0, "too_close_to_tell": 1}, "on_each_pair's_order": {"agree": 5, "disagree": 0, "too_close_to_tell": 1}}}, "barrier_eV": {"count": 4, "mean": {"r²SCAN": 0.77, "PBEsol": 0.74, "RPBE": 0.75}, "r²SCAN's_range": [0.69, 0.92], "r²SCAN's_standard_error": 0.05, "methods'_agreement_beyond_0.05_eV": {"on_each_member's_sign": {"agree": 4, "disagree": 0}, "on_each_pair's_order": {"agree": 3, "disagree": 2, "too_close_to_tell": 1}}}, "activation_over_the_host's_own_atom_eV": {"count": 4, "mean": {"r²SCAN": -1.09, "PBEsol": -1.14, "RPBE": -1.05}, "r²SCAN's_range": [-1.54, -0.9], "r²SCAN's_standard_error": 0.15, "methods'_agreement_beyond_0.05_eV": {"on_each_member's_sign": {"agree": 4, "disagree": 0}, "on_each_pair's_order": {"agree": 4, "disagree": 0, "too_close_to_tell": 2}}}}}, "hops": [{"hop": 1, "cell": 2, "between_sites_of": "Ti", "doubts": ["Some of these results are doubtful; see the notes after them."], "barrier_eV": {"r²SCAN": 0.78, "PBEsol": 0.58, "RPBE": 0.74}, "end_over_start_eV": {"r²SCAN": 0.77, "PBEsol": 0.58, "RPBE": 0.72}, "substitution_energy_eV": {"r²SCAN": 2.3, "PBEsol": 2.44, "RPBE": 2.24}, "binding_to_the_vacancy_eV": {"r²SCAN": 0.06, "PBEsol": 0.05, "RPBE": 0.05}, "activation_over_the_host's_own_atom_eV": {"r²SCAN": -0.98, "PBEsol": -1.18, "RPBE": -0.95}, "barrier_of_the_host's_own_atom_eV": {"r²SCAN": 1.7, "PBEsol": 1.71, "RPBE": 1.64}, "vacancy's_formation_energy_with_no_guest_eV": {"r²SCAN": 2.41, "PBEsol": 2.81, "RPBE": 2.27}, "log10_of_the_hop's_rate_per_s": {"100 °C": {"r²SCAN": 2.3, "PBEsol": 5.1, "RPBE": 3.0, "spread": 2.8}, "400 °C": {"r²SCAN": 7.3, "PBEsol": 8.8, "RPBE": 7.6, "spread": 1.5}}, "in_r²SCAN": {"with_no_vacancy": {"distance_from_the_site_Å": 0.2, "neighbours": {"B": {"count": 8, "shortest_Å": 2.27, "mean_Å": 2.41}, "Ti": {"count": 8, "shortest_Å": 2.8, "mean_Å": 3.1}}, "charge_e": 1.63, "volume_Å³": 5.0, "moment_μB": 0.0, "cell's_moment_μB": 0.4}, "at_the_start": {"neighbours": {"B": {"count": 8, "shortest_Å": 2.22, "mean_Å": 2.39}, "Ti": {"count": 6, "shortest_Å": 2.84, "mean_Å": 3.09}}, "charge_e": 1.64, "volume_Å³": 5.1, "moment_μB": 0.0, "atoms_near": "B -1.33 1.19 -1.32; B 1.44 1.07 1.48; B 0.36 -2.23 0.65; B -0.02 2.02 1.25; B 2.41 0.09 0.31; B -0.56 -1.41 1.91; B -2.07 -0.48 -1.26; B 1.96 -1.55 -0.02; B -1.50 2.25 0.10; Ti -1.89 -2.12 0.15; Ti -0.14 0.43 3.00; B 1.52 2.59 0.61; Ti 0.73 -2.40 -1.79; B 2.59 1.66 -0.61; Ti 1.82 -1.20 2.26; Ti 0.81 2.25 -2.13; Ti -0.48 -0.15 -3.22; B -1.71 -1.91 -2.24"}, "at_the_top": {"neighbours": {"B": {"count": 11, "shortest_Å": 2.29, "mean_Å": 2.48}, "Ti": {"count": 3, "shortest_Å": 2.65, "mean_Å": 2.79}}, "charge_e": 1.65, "volume_Å³": 5.0, "moment_μB": 0.0, "cell's_moment_μB": 0.2, "atoms_near": "B 0.18 2.07 -0.96; B 1.18 -1.72 0.95; B -1.48 1.79 -0.22; B 1.67 1.71 0.22; B -0.45 -0.81 -2.26; B 0.15 0.84 -2.29; B -0.55 -2.13 1.30; B -2.01 -1.08 -1.24; B -2.00 -1.67 0.43; Ti -0.21 -2.49 -0.88; B -1.94 1.14 1.40; B -2.61 0.36 -0.38; Ti -0.03 2.40 1.50; Ti 1.86 0.11 2.19; B 3.07 0.71 0.36; B 2.06 -2.50 -0.37; B -3.09 -0.19 1.13; B 0.68 -1.97 2.74; Ti -2.12 0.74 -2.65; Ti -0.72 0.34 3.48"}, "moving_most_across_the_top": "B, 5.6 Å from the guest", "at_the_end": {"neighbours": {"B": {"count": 11, "shortest_Å": 2.29, "mean_Å": 2.48}, "Ti": {"count": 3, "shortest_Å": 2.65, "mean_Å": 2.79}}, "charge_e": 1.65, "volume_Å³": 5.0, "moment_μB": 0.0}, "jump_Å": 2.0, "neighbours_left_behind": 8, "other_atoms_that_moved_over_1_Å": [], "band": [[0.0, 0.0], [0.5, 0.33], [1.1, 0.76], [1.7, 0.72], [2.0, 0.66], [2.0, 0.78], [2.0, 0.87], [2.0, 0.85]], "moved_with_spin": false, "rise_in_the_cell's_pressure_from_start_to_top_GPa": -0.71, "estimated_change_at_a_relaxed_volume_eV": {"barrier": -0.02}}, "notes_on_the_results": {"doubts": ["The motion across the top is chiefly that of other atoms, so the barrier of the hopping atom's own step may differ.", "The end lies under 0.05 eV below the top, on the band or in the single points, so the guest may fall straight back."]}}, {"hop": 2, "cell": 2, "between_sites_of": "Ti", "barrier_eV": {"r²SCAN": 0.69, "PBEsol": 0.63, "RPBE": 0.7}, "end_over_start_eV": {"r²SCAN": -0.37, "PBEsol": -0.44, "RPBE": -0.26}, "substitution_energy_eV": {"r²SCAN": 1.76, "PBEsol": 1.8, "RPBE": 1.71}, "binding_to_the_vacancy_eV": {"r²SCAN": 0.13, "PBEsol": 0.12, "RPBE": 0.13}, "activation_over_the_host's_own_atom_eV": {"r²SCAN": -0.93, "PBEsol": -0.96, "RPBE": -0.92}, "barrier_of_the_host's_own_atom_eV": {"r²SCAN": 1.49, "PBEsol": 1.47, "RPBE": 1.5}, "vacancy's_formation_energy_with_no_guest_eV": {"r²SCAN": 3.32, "PBEsol": 3.61, "RPBE": 3.05}, "log10_of_the_hop's_rate_per_s": {"100 °C": {"r²SCAN": 3.6, "PBEsol": 4.4, "RPBE": 3.4, "spread": 1.0}, "400 °C": {"r²SCAN": 8.0, "PBEsol": 8.4, "RPBE": 7.9, "spread": 0.5}}, "in_r²SCAN": {"with_no_vacancy": {"distance_from_the_site_Å": 0.2, "neighbours": {"B": {"count": 7, "shortest_Å": 2.37, "mean_Å": 2.5}, "Ti": {"count": 6, "shortest_Å": 2.77, "mean_Å": 2.99}}, "charge_e": 1.62, "volume_Å³": 5.3, "moment_μB": 0.0}, "at_the_start": {"neighbours": {"B": {"count": 6, "shortest_Å": 2.39, "mean_Å": 2.48}, "Ti": {"count": 5, "shortest_Å": 2.76, "mean_Å": 2.92}}, "charge_e": 1.61, "volume_Å³": 5.4, "moment_μB": 0.0, "atoms_near": "B -0.62 2.28 0.42; B 2.44 0.24 -0.19; B 1.11 -1.35 -1.76; B 0.45 2.22 -1.01; B 1.84 -0.50 1.62; B -2.18 -0.87 0.99; B -2.11 1.51 0.82; Ti -1.12 -2.30 -1.03; B -2.78 0.25 -0.25; B 2.02 1.72 -0.95; Ti 1.72 1.81 1.32; Ti -0.58 -0.34 -2.89; Ti -1.80 1.87 -1.52; Ti -0.46 -2.09 2.12; B 0.83 0.47 2.89; B -2.54 -0.39 -1.86; B -2.17 0.25 2.42; B 1.15 -2.98 -1.34"}, "at_the_top": {"neighbours": {"B": {"count": 5, "shortest_Å": 2.19, "mean_Å": 2.34}, "Ti": {"count": 4, "shortest_Å": 2.78, "mean_Å": 3.07}}, "charge_e": 1.62, "volume_Å³": 5.8, "moment_μB": 0.0, "atoms_near": "B 0.61 0.85 1.92; B 0.23 -0.09 -2.19; B 0.01 -1.64 -1.61; B 1.49 1.78 -0.49; B 0.67 -0.77 2.43; Ti -1.56 -0.77 2.17; B -2.70 0.43 0.73; Ti -2.45 -0.92 -1.19; B 2.18 1.54 1.08; B -2.74 1.28 -0.71; B 0.15 -2.35 2.03; B 2.96 1.02 -0.82; Ti 0.49 3.09 1.07; Ti -1.08 -3.11 0.27; B -0.79 -1.08 -3.08; B -0.37 1.93 2.82; B 0.98 -2.99 -1.43; Ti -1.70 1.08 -2.92; Ti 1.74 1.58 -2.68; B 0.97 3.23 -1.25"}, "moving_most_across_the_top": "the guest", "at_the_end": {"neighbours": {"B": {"count": 10, "shortest_Å": 2.34, "mean_Å": 2.52}, "Ti": {"count": 3, "shortest_Å": 3.23, "mean_Å": 3.35}}, "charge_e": 1.68, "volume_Å³": 5.7, "moment_μB": 0.0}, "jump_Å": 3.66, "neighbours_left_behind": 8, "other_atoms_that_moved_over_1_Å": [], "band": [[0.0, 0.0], [0.2, 0.09], [0.4, 0.39], [1.0, 0.61], [1.8, 0.73], [2.3, 0.59], [3.1, -0.09], [3.5, -0.31], [3.6, -0.52], [3.6, -0.51], [3.7, -0.48]], "band's_warnings": ["neb_end_point"], "moved_with_spin": false, "rise_in_the_cell's_pressure_from_start_to_top_GPa": -0.1, "estimated_change_at_a_relaxed_volume_eV": {"barrier": 0.0}}}, {"hop": 3, "cell": 3, "between_sites_of": "Ti", "barrier_eV": {"r²SCAN": 0.92, "PBEsol": 1.0, "RPBE": 0.9}, "end_over_start_eV": {"r²SCAN": 0.24, "PBEsol": 0.17, "RPBE": 0.22}, "substitution_energy_eV": {"r²SCAN": 2.11, "PBEsol": 2.22, "RPBE": 2.05}, "binding_to_the_vacancy_eV": {"r²SCAN": 0.31, "PBEsol": 0.33, "RPBE": 0.3}, "activation_over_the_host's_own_atom_eV": {"r²SCAN": -0.9, "PBEsol": -0.85, "RPBE": -0.86}, "barrier_of_the_host's_own_atom_eV": {"r²SCAN": 1.51, "PBEsol": 1.51, "RPBE": 1.46}, "vacancy's_formation_energy_with_no_guest_eV": {"r²SCAN": 3.97, "PBEsol": 4.35, "RPBE": 3.72}, "log10_of_the_hop's_rate_per_s": {"100 °C": {"r²SCAN": 0.5, "PBEsol": -0.7, "RPBE": 0.7, "spread": 1.4}, "400 °C": {"r²SCAN": 6.3, "PBEsol": 5.6, "RPBE": 6.4, "spread": 0.8}}, "in_r²SCAN": {"with_no_vacancy": {"distance_from_the_site_Å": 0.2, "neighbours": {"B": {"count": 7, "shortest_Å": 2.26, "mean_Å": 2.35}, "Ti": {"count": 7, "shortest_Å": 2.81, "mean_Å": 3.12}}, "charge_e": 1.64, "volume_Å³": 4.9, "moment_μB": 0.0}, "at_the_start": {"neighbours": {"B": {"count": 8, "shortest_Å": 2.27, "mean_Å": 2.39}, "Ti": {"count": 5, "shortest_Å": 2.9, "mean_Å": 3.12}}, "charge_e": 1.65, "volume_Å³": 5.1, "moment_μB": 0.0, "atoms_near": "B 1.33 0.77 -1.68; B -2.08 0.67 -0.68; B -1.07 1.98 -0.70; B 0.79 -0.94 2.01; B 1.61 0.52 1.64; B -2.19 -0.97 -0.29; B 1.52 -0.99 -1.67; B 0.06 1.72 -1.97; Ti 1.59 -2.40 0.36; B -0.86 0.00 2.77; B -1.96 -0.80 -2.03; Ti -0.17 -2.48 -1.79; Ti -1.50 -2.11 1.77; B -0.55 1.75 2.57; Ti 3.14 0.43 -0.40; Ti -2.83 0.60 1.56; B 1.14 2.14 2.32; B -0.91 3.35 0.34; Ti -0.03 -0.05 -3.52; B -0.60 -3.53 0.19"}, "at_the_top": {"neighbours": {"B": {"count": 8, "shortest_Å": 2.15, "mean_Å": 2.4}, "Ti": {"count": 2, "shortest_Å": 2.94, "mean_Å": 2.97}}, "charge_e": 1.66, "volume_Å³": 5.4, "moment_μB": 0.0, "atoms_near": "B 1.62 -0.94 1.06; B -1.67 0.91 -1.13; B 0.92 -0.36 -2.12; B -0.47 0.51 -2.35; B -0.89 0.81 2.14; B 0.79 1.22 2.00; B -1.91 -0.68 -1.51; B -1.45 2.18 -0.05; B -1.38 -0.83 2.34; B 2.33 0.51 1.61; Ti -2.84 -0.24 0.73; B 0.82 -2.21 1.80; Ti 2.80 -0.61 -0.87; B -2.31 -2.12 -0.84; B -2.17 1.96 1.50; B 1.27 -2.08 -2.21; B 1.63 2.59 1.30; Ti 0.65 -0.67 3.36; Ti 1.43 -3.19 -0.08"}, "moving_most_across_the_top": "the guest", "at_the_end": {"neighbours": {"B": {"count": 10, "shortest_Å": 2.36, "mean_Å": 2.5}, "Ti": {"count": 5, "shortest_Å": 2.89, "mean_Å": 3.07}}, "charge_e": 1.67, "volume_Å³": 5.1, "moment_μB": 0.0}, "jump_Å": 2.63, "neighbours_left_behind": 8, "other_atoms_that_moved_over_1_Å": [], "band": [[0.0, 0.0], [0.1, 0.04], [0.3, 0.25], [0.6, 0.64], [1.2, 0.87], [1.9, 0.58], [2.6, 0.15], [2.6, 0.19]], "band's_warnings": ["neb_end_point"], "moved_with_spin": false, "rise_in_the_cell's_pressure_from_start_to_top_GPa": 0.65, "estimated_change_at_a_relaxed_volume_eV": {"barrier": -0.01}}}, {"hop": 4, "cell": 3, "between_sites_of": "Ti", "barrier_eV": {"r²SCAN": 0.69, "PBEsol": 0.75, "RPBE": 0.67}, "end_over_start_eV": {"r²SCAN": 0.11, "PBEsol": 0.16, "RPBE": 0.14}, "substitution_energy_eV": {"r²SCAN": 2.32, "PBEsol": 2.4, "RPBE": 2.26}, "binding_to_the_vacancy_eV": {"r²SCAN": 0.07, "PBEsol": 0.07, "RPBE": 0.08}, "activation_over_the_host's_own_atom_eV": {"r²SCAN": -1.54, "PBEsol": -1.57, "RPBE": -1.48}, "barrier_of_the_host's_own_atom_eV": {"r²SCAN": 2.16, "PBEsol": 2.25, "RPBE": 2.08}, "vacancy's_formation_energy_with_no_guest_eV": {"r²SCAN": 3.67, "PBEsol": 3.9, "RPBE": 3.43}, "log10_of_the_hop's_rate_per_s": {"100 °C": {"r²SCAN": 3.6, "PBEsol": 2.8, "RPBE": 3.8, "spread": 1.0}, "400 °C": {"r²SCAN": 8.0, "PBEsol": 7.6, "RPBE": 8.1, "spread": 0.5}}, "in_r²SCAN": {"with_no_vacancy": {"distance_from_the_site_Å": 0.1, "neighbours": {"B": {"count": 8, "shortest_Å": 2.28, "mean_Å": 2.37}, "Ti": {"count": 7, "shortest_Å": 2.76, "mean_Å": 3.0}}, "charge_e": 1.63, "volume_Å³": 4.8, "moment_μB": 0.0}, "at_the_start": {"neighbours": {"B": {"count": 8, "shortest_Å": 2.28, "mean_Å": 2.41}, "Ti": {"count": 5, "shortest_Å": 2.76, "mean_Å": 2.98}}, "charge_e": 1.64, "volume_Å³": 5.0, "moment_μB": 0.0, "atoms_near": "B -0.43 -1.12 1.94; B 1.89 1.31 0.03; B -0.90 -2.09 0.61; B -0.10 -0.18 -2.36; B -1.67 0.34 -1.66; B -1.87 1.54 -0.41; B 0.93 -1.49 -1.86; B 0.52 -2.51 -0.51; B -1.94 1.32 1.37; Ti 1.81 0.12 2.09; Ti 0.14 2.31 -1.81; Ti -1.37 -2.03 -1.68; Ti 2.11 0.45 -2.23; Ti -2.98 -0.69 0.66; B -1.40 2.74 0.80; B 1.48 3.00 0.15; Ti 2.77 -2.14 -0.61"}, "at_the_top": {"neighbours": {"B": {"count": 6, "shortest_Å": 2.17, "mean_Å": 2.37}, "Ti": {"count": 4, "shortest_Å": 2.58, "mean_Å": 2.97}}, "charge_e": 1.62, "volume_Å³": 5.5, "moment_μB": 0.0, "atoms_near": "B -2.03 0.34 0.67; B 2.04 0.21 -0.80; B -1.89 0.49 -1.16; B -0.31 -2.21 1.09; B -1.70 1.87 0.22; Ti 1.95 -1.19 1.21; B 1.59 1.90 -0.74; B -1.51 -0.76 -2.35; B 1.00 0.34 2.73; Ti 0.29 1.22 -2.67; Ti -1.21 -0.83 2.66; B 0.38 2.95 -1.08; B -0.75 -3.14 -0.24; B -0.70 3.20 0.25; B 0.04 -1.24 -3.07; Ti -2.82 -1.75 -0.17; B 1.84 1.80 2.39; B 2.76 1.30 -1.87"}, "moving_most_across_the_top": "the guest", "at_the_end": {"neighbours": {"B": {"count": 7, "shortest_Å": 2.26, "mean_Å": 2.35}, "Ti": {"count": 6, "shortest_Å": 2.75, "mean_Å": 3.16}}, "charge_e": 1.64, "volume_Å³": 5.1, "moment_μB": 0.0}, "jump_Å": 2.58, "neighbours_left_behind": 10, "other_atoms_that_moved_over_1_Å": [], "band": [[0.0, 0.0], [0.2, 0.04], [0.7, 0.43], [1.4, 0.75], [1.8, 0.63], [2.2, 0.3], [2.6, 0.16]], "moved_with_spin": false, "rise_in_the_cell's_pressure_from_start_to_top_GPa": 0.5, "estimated_change_at_a_relaxed_volume_eV": {"barrier": 0.01}}}], "run_times": ["r²SCAN relaxations and elastic bands in our DFT code, for a hop into a vacancy, 4 runs (119 atoms): 24 to 36 s each on one H200.", "searches for lower electronic states, and single points in r²SCAN, PBEsol and RPBE, in our DFT code, 6 runs (119 to 120 atoms): 23 to 74 s each on one H200.", "a search for paths on the learned potential PET-MAD-S 1.6, 4 runs (119 atoms): 431 to 841 s each on 4 vCPUs (AMD EPYC, Intel Xeon).", "r²SCAN relaxations and elastic bands in our DFT code, for a hop into a vacancy, 4 runs (119 atoms): 20 to 28 s each on one H100.", "searches for lower electronic states, and single points in r²SCAN, PBEsol and RPBE, in our DFT code, 9 runs (119 to 120 atoms): 23 to 76 s each on one H100.", "r²SCAN relaxations in our DFT code, of a guest on the host's site, 4 runs (120 atoms): 55 to 104 s each on 8 vCPUs (AMD EPYC 9755).", "r²SCAN relaxation of an element's crystal in our DFT code, 2 runs (2 atoms): 7 to 12 s each on 8 vCPUs (AMD EPYC).", "PBEsol relaxation of an element's crystal in our DFT code, 2 runs (2 atoms): 6 to 8 s each on 8 vCPUs (AMD EPYC).", "RPBE relaxation of an element's crystal in our DFT code, 2 runs (2 atoms): 7 to 8 s each on 8 vCPUs (AMD EPYC)."]}